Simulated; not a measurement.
{"formula": "K2Ti6O13", "space_group": "C2/m", "property": "relaxed structure and ground state", "method": {"name": "BLYP", "program": "dft", "in_general": "The crystal is relaxed with density functional theory in a plane-wave PAW code, using BLYP, a GGA functional, with spin. DFT starts from a learned potential's guess (PET-MAD or PET-OMat) where that lies near the starting structure, and from the starting structure too where the guess goes far. A few collinear magnetic orders are tried wherever a moment survives, and the relaxation keeps the starting symmetry unless such an order lowers it. All this is at 0 K, for perfectly ordered crystals, without zero-point energy, spin–orbit coupling, a Hubbard U or long-range dispersion forces."}, "values": {"volume_Å3_per_atom": 13.38, "density_g_per_cm3": 3.39, "formation_energy_eV_per_atom": -3.07, "band_gap_eV": 2.74, "least_direct_gap_eV": 2.81, "magnetic_order": "none"}, "structure": {"cell": {"a": 15.981, "b": 3.826, "c": 9.348, "beta": 100.56}, "sites": [["K", "4i", 0.4572, 0, 0.2555], ["Ti", "4i", 0.1146, 0, 0.0943], ["Ti", "4i", 0.1715, 0, 0.4374], ["Ti", "4i", 0.2298, 0, 0.7772], ["O", "2a", 0, 0, 0], ["O", "4i", 0.0802, 0, 0.288], ["O", "4i", 0.1347, 0, 0.612], ["O", "4i", 0.1643, 0, 0.9108], ["O", "4i", 0.2403, 0, 0.2378], ["O", "4i", 0.2963, 0, 0.5714], ["O", "4i", 0.3567, 0, 0.89]], "relaxed_in": "BLYP", "starting_structure": "a measured one from the Crystallography Open Database", "before_relaxation": {"space_group": "C2/m", "cell": {"a": 15.582, "b": 3.82, "c": 9.112, "beta": 99.76}, "sites": [["K", "4i", 0.454, 0, 0.2474], ["Ti", "4i", 0.1142, 0, 0.098], ["Ti", "4i", 0.1716, 0, 0.4386], ["Ti", "4i", 0.2325, 0, 0.7762], ["O", "2a", 0, 0, 0], ["O", "4i", 0.0764, 0, 0.291], ["O", "4i", 0.133, 0, 0.616], ["O", "4i", 0.1677, 0, 0.917], ["O", "4i", 0.237, 0, 0.237], ["O", "4i", 0.2964, 0, 0.572], ["O", "4i", 0.3591, 0, 0.891]]}}, "measured": ["Measured at an unlisted temperature: a = 15.582 Å, b = 3.820 Å, c = 9.112 Å and β = 99.76° (Cid-Dresdner and Buerger, Zeitschrift für Kristallographie 117, 411, 1962; COD 9008090). The relaxed volume is 5.1% larger. In the measured cell, the relaxed fractional coordinates put every atom within 0.09 Å of its measured place."], "notes_on_the_results": {"notes": ["Relaxed K₂Ti₆O₁₃: space group C2/m, 21 atoms in the primitive cell, 13.38 Å³ per atom, 3.39 g/cm³", "Neighbours: K has 8 O at 2.72 to 3.23 Å [3 more O at 3.44 to 3.50 Å]. Ti1 and Ti2 have 6 O at 1.83 to 2.33 Å [TiO₆ octahedron, uneven bonds, angles 77 to 110°]. Ti3 has 6 O (5 at 1.77 to 2.11 and 1 at 2.36 Å) [TiO₆ octahedron, uneven bonds, angles 76 to 107°]. O1 has 2 Ti at 1.88 Å (180° apart) and 4 K at 3.23 Å. O2 and O3 have 2 Ti at 1.83 to 1.99 Å (112° apart) and 2 K at 2.72 to 2.83 Å. O4 has 2 Ti at 1.77 and 2.02 Å (167° apart) and 2 K at 2.96 Å. O5 and O6 have 4 Ti at 1.98 to 2.36 Å. O7 has 3 Ti (2 at 1.97 and 1 at 2.11 Å). The shortest Ti–Ti distance is 3.14 Å, K–Ti 3.51 Å and K–K 3.83 Å.", "Formation energy: −3.070 eV per atom, from bcc K (space group Im-3m), hcp Ti (space group P6_3/mmc) and O₂ molecules.", "Magnetism: no moments survive from a start with parallel spins.", "Band gap (BLYP): 2.74 eV, indirect, from the zone-boundary point k = (0.5, 0.5, −0.5) to Γ. The least direct gap is 2.81 eV, at the zone-boundary point k = (0.5, 0.5, 0). Here k is in the reciprocal axes of the conventional cell."]}, "run_times": {"this_calculation": ["BLYP single point, 2 runs (21 atoms): 22 s (36 k-points, spin-polarised) and 33 s (144 k-points) on 4 vCPUs (Intel Xeon).", "BLYP relaxation (21 atoms, 36 k-points, 8 steps): 31 s on 4 vCPUs (Intel Xeon).", "BLYP single point with band energies (21 atoms, 36 k-points, bands at 88 k-points): 7 s on 16 vCPUs (AMD EPYC).", "BLYP single point with band energies (21 atoms, 36 k-points, bands at 37 k-points): 16 s on 4 vCPUs (Intel Xeon).", "Together these used 8.7 vCPU-minutes."]}}